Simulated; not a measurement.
{"formula": "AgGaO2", "space_group": "Pna2_1", "property": "infrared spectrum", "method": {"name": "r²SCAN, from the harmonic vibrations at Γ and the Born charges", "program": "dft", "known_error": "In our tests of r²SCAN on 200 measured infrared and Raman lines of 41 crystals, half of the frequencies were within 1.6% and nine in ten within 7%, soft ones worst, but no intensity was compared with a measurement."}, "notes": ["By symmetry, the optical modes are 12A2, seen in Raman spectra alone; and 11A1 + 11B1 + 11B2, seen in both Raman and infrared spectra.", "Only a few kinds of bond are examined in naming a mode's motion, so it may also stretch others.", "The lines are at their harmonic, transverse frequencies. Stability away from Γ wasn't calculated. Intensities are areas, averaged over directions and for a mole of the formula as it's written. A relative one has the largest as 100, and is null where symmetry forbids the line. Brackets give the direction of the field that is absorbed. Only the main shares of the kinetic energy are given.", "The remaining notes are on the crystal's structure and ground state.", "A real form can lie above another if it is made at high pressure or temperature. DFT can also misrank two forms, as r²SCAN puts rutile above anatase, and hcp Co above bcc.", "r²SCAN puts Cu's and Ag's filled d levels too high, so such a compound's gap is typically 0.8 to 1.5 eV too narrow, and can close."], "caution": "Some of these results are doubtful; see the notes after them.", "structure": {"cell": {"a": 5.531, "b": 7.161, "c": 5.504}, "sites": [["Ag", "4a", 0.0479, 0.1292, 0], ["Ga", "4a", 0.0624, 0.6243, 0.0035], ["O", "4a", 0.0395, 0.5814, 0.3327], ["O", "4a", 0.1173, 0.1669, 0.4267]], "relaxed_in": "r²SCAN", "starting_structure": "a measured one from the Crystallography Open Database"}, "values": {"infrared_active_lines": 33, "strongest_line_cm-1": 679, "its_intensity_km_per_mol": 267, "total_intensity_km_per_mol": 2080, "highest_polar_longitudinal_frequency_cm-1": 762, "lines": [{"frequency_cm-1": 40, "symmetry": "A2", "relative_intensity": null, "raman_active": true, "kinetic_energy": "Ag 85%"}, {"frequency_cm-1": 40, "symmetry": "A1 (∥ c)", "relative_intensity": 0, "raman_active": true, "kinetic_energy": "Ag 79%"}, {"frequency_cm-1": 53, "symmetry": "B2 (∥ b)", "relative_intensity": 0, "raman_active": true, "kinetic_energy": "Ag 94%"}, {"frequency_cm-1": 53, "symmetry": "B1 (∥ a)", "relative_intensity": 0, "raman_active": true, "kinetic_energy": "Ag 78%"}, {"frequency_cm-1": 53, "symmetry": "A2", "relative_intensity": null, "raman_active": true, "kinetic_energy": "Ag 81%"}, {"frequency_cm-1": 54, "symmetry": "A1 (∥ c)", "relative_intensity": 0, "raman_active": true, "kinetic_energy": "Ag 96%"}, {"frequency_cm-1": 62, "symmetry": "B1 (∥ a)", "relative_intensity": 0, "raman_active": true, "kinetic_energy": "Ag 90%"}, {"frequency_cm-1": 71, "symmetry": "B2 (∥ b)", "relative_intensity": 0, "raman_active": true, "kinetic_energy": "Ag 97%"}, {"frequency_cm-1": 72, "symmetry": "A2", "relative_intensity": null, "raman_active": true, "kinetic_energy": "Ag 97%"}, {"frequency_cm-1": 88, "symmetry": "B1 (∥ a)", "relative_intensity": 6, "raman_active": true, "kinetic_energy": "Ag 49%, Ga 37%"}, {"frequency_cm-1": 102, "symmetry": "A1 (∥ c)", "relative_intensity": 6, "raman_active": true, "kinetic_energy": "Ga 50%, Ag 36%"}, {"frequency_cm-1": 122, "symmetry": "A2", "relative_intensity": null, "raman_active": true, "kinetic_energy": "Ga 76%"}, {"frequency_cm-1": 128, "symmetry": "B2 (∥ b)", "relative_intensity": 3, "raman_active": true, "kinetic_energy": "Ga 48%, Ag 43%"}, {"frequency_cm-1": 128, "symmetry": "A1 (∥ c)", "relative_intensity": 2, "raman_active": true, "kinetic_energy": "Ga 65%, Ag 23%"}, {"frequency_cm-1": 187, "symmetry": "A2", "relative_intensity": null, "raman_active": true, "kinetic_energy": "Ga 51%, O 39%"}, {"frequency_cm-1": 189, "symmetry": "B1 (∥ a)", "relative_intensity": 0, "raman_active": true, "kinetic_energy": "Ga 59%, O 22%, Ag 19%"}, {"frequency_cm-1": 209, "symmetry": "B2 (∥ b)", "relative_intensity": 6, "raman_active": true, "kinetic_energy": "O 53%, Ga 39%"}, {"frequency_cm-1": 210, "symmetry": "A2", "relative_intensity": null, "raman_active": true, "kinetic_energy": "O 65%, Ga 21%"}, {"frequency_cm-1": 212, "symmetry": "A1 (∥ c)", "relative_intensity": 0, "raman_active": true, "kinetic_energy": "O 90%"}, {"frequency_cm-1": 234, "symmetry": "B1 (∥ a)", "relative_intensity": 45, "raman_active": true, "kinetic_energy": "O 55%, Ga 41%"}, {"frequency_cm-1": 242, "symmetry": "B1 (∥ a)", "relative_intensity": 21, "raman_active": true, "kinetic_energy": "O 69%, Ga 23%"}, {"frequency_cm-1": 243, "symmetry": "A1 (∥ c)", "relative_intensity": 2, "raman_active": true, "kinetic_energy": "Ga 64%, O 27%"}, {"frequency_cm-1": 253, "symmetry": "B2 (∥ b)", "relative_intensity": 7, "raman_active": true, "kinetic_energy": "Ga 77%, O 20%"}, {"frequency_cm-1": 264, "symmetry": "A1 (∥ c)", "relative_intensity": 74, "raman_active": true, "kinetic_energy": "O 82%"}, {"frequency_cm-1": 266, "symmetry": "A2", "relative_intensity": null, "raman_active": true, "kinetic_energy": "Ga 74%, O 23%"}, {"frequency_cm-1": 277, "symmetry": "B2 (∥ b)", "relative_intensity": 20, "raman_active": true, "kinetic_energy": "O 95%"}, {"frequency_cm-1": 291, "symmetry": "A2", "relative_intensity": null, "raman_active": true, "kinetic_energy": "O 95%"}, {"frequency_cm-1": 303, "symmetry": "B1 (∥ a)", "relative_intensity": 23, "raman_active": true, "kinetic_energy": "O 67%, Ga 33%"}, {"frequency_cm-1": 305, "symmetry": "B2 (∥ b)", "relative_intensity": 0, "raman_active": true, "kinetic_energy": "O 61%, Ga 38%"}, {"frequency_cm-1": 405, "symmetry": "A2", "relative_intensity": null, "raman_active": true, "kinetic_energy": "O 82%, Ga 17%"}, {"frequency_cm-1": 426, "symmetry": "B1 (∥ a)", "relative_intensity": 39, "raman_active": true, "kinetic_energy": "O 82%, Ga 18%"}, {"frequency_cm-1": 433, "symmetry": "A1 (∥ c)", "relative_intensity": 56, "raman_active": true, "kinetic_energy": "O 83%, Ga 17%"}, {"frequency_cm-1": 450, "symmetry": "A1 (∥ c)", "relative_intensity": 28, "raman_active": true, "kinetic_energy": "O 86%"}, {"frequency_cm-1": 454, "symmetry": "B2 (∥ b)", "relative_intensity": 92, "raman_active": true, "kinetic_energy": "O 74%, Ga 26%", "motion": "stretches Ga–O"}, {"frequency_cm-1": 464, "symmetry": "B2 (∥ b)", "relative_intensity": 55, "raman_active": true, "kinetic_energy": "O 78%, Ga 22%", "motion": "stretches Ga–O"}, {"frequency_cm-1": 498, "symmetry": "A2", "relative_intensity": null, "raman_active": true, "kinetic_energy": "O 80%, Ga 20%", "motion": "stretches Ga–O"}, {"frequency_cm-1": 498, "symmetry": "B1 (∥ a)", "relative_intensity": 0, "raman_active": true, "kinetic_energy": "O 79%, Ga 21%"}, {"frequency_cm-1": 675, "symmetry": "A1 (∥ c)", "relative_intensity": 5, "raman_active": true, "kinetic_energy": "O 89%", "motion": "stretches Ga–O"}, {"frequency_cm-1": 679, "symmetry": "B1 (∥ a)", "relative_intensity": 100, "raman_active": true, "kinetic_energy": "O 89%", "motion": "stretches Ga–O"}, {"frequency_cm-1": 686, "symmetry": "B2 (∥ b)", "relative_intensity": 90, "raman_active": true, "kinetic_energy": "O 90%", "motion": "stretches Ga–O"}, {"frequency_cm-1": 701, "symmetry": "A2", "relative_intensity": null, "raman_active": true, "kinetic_energy": "O 89%", "motion": "stretches Ga–O"}, {"frequency_cm-1": 705, "symmetry": "A1 (∥ c)", "relative_intensity": 93, "raman_active": true, "kinetic_energy": "O 89%", "motion": "stretches Ga–O"}, {"frequency_cm-1": 737, "symmetry": "A2", "relative_intensity": null, "raman_active": true, "kinetic_energy": "O 94%", "motion": "stretches Ga–O"}, {"frequency_cm-1": 756, "symmetry": "B1 (∥ a)", "relative_intensity": 5, "raman_active": true, "kinetic_energy": "O 94%", "motion": "stretches Ga–O"}, {"frequency_cm-1": 761, "symmetry": "B2 (∥ b)", "relative_intensity": 1, "raman_active": true, "kinetic_energy": "O 100%", "motion": "stretches Ga–O"}]}, "ground_state": {"method": "r²SCAN", "program": "dft", "energy_above_hull_meV_per_atom": 89, "magnetic_order": "none"}, "notes_on_the_results": {"notes": ["The second strongest line, at 705 cm⁻¹, is 93% as strong as the strongest, so a small error could make them change places.", "The Born charges, as means over directions and each element's atoms, are 1.34 for Ag, 2.88 for Ga and −2.11 for O. A line's dipole needn't follow from the mean Born charges, since their principal values run from −2.69 to −1.69 for O.", "The remaining notes are on the crystal's structure and ground state.", "The crystal lies 89 meV per atom above another structure of this formula, one from the Materials Project in space group P6_3/mmc."]}, "run_times": {"this_property": ["r²SCAN DFPT Γ-point phonons, permittivity and Born charges with their ground state (16 atoms, 96 k-points, 567-point k-mesh for the density and further k-points of its own for the field's response): 13 s on one H100 GPU."]}}